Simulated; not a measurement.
{"formula": "Sr3Pt5In6", "space_group": "Pmmn", "property": "orbital make-up of the electronic states", "method": {"name": "r²SCAN, with Löwdin's projections of the states", "program": "our DFT code", "known_error": "In our tests on 61 crystals, our DFT code and VASP agreed within 0.05 eV on a centre and 1 point on a share nine times in ten, but another choice of orbitals often changes a share by 10 to 60% of itself, and typically moves a centre by 0.1 eV, or by 0.3 for an early metal's d and 0.7 for a metal's p."}, "notes": ["Our DFT code projects the states on free atoms' orbitals, made orthogonal by Löwdin's method, and our own script averages over energy, so counts and shares are approximate.", "A shell's centre is the mean energy of the middle 80% of its filled states, over all its element's atoms, and its marks are the means around their 10% and 90% points. Its count includes its share of the bonds, so a formally empty shell has one too.", "Energies are from the Fermi level, and states are counted down to −12 eV, or −17 for In 5s and In 5p. A shell may have gaps between its marks, so its centre is a mean and needn't be a level. Weight in a distant band can pull a mark far out, and the centre too.", "Densities of states are of both spins, and are converged to about 5%, except beside narrow peaks and in dips. Those at the Fermi level are averaged over about 0.1 eV, so beside a steep edge they take in its tail.", "The rest of the states lies in shells that aren't named, such as most elements' outer s, or in no orbital, as between the atoms. Most metals' empty p shells aren't projected on, so their neighbours' counts and shares take in part of that weight.", "The empty d shell of Sr is projected on for the shares, and not for the counts.", "The d shell of Sr is wide enough to take in part of the neighbours' states, so its weight at the Fermi level can be too high.", "These states are calculated without spin–orbit coupling, which would split In 5p and Pt 5d."], "structure": {"origin_choice": 2, "cell": {"a": 4.536, "b": 13.822, "c": 10.048}, "sites": [["Sr", "2a", 0.25, 0.25, 0.2279], ["Sr", "4e", 0.25, 0.5519, 0.2516], ["Pt", "2a", 0.25, 0.25, 0.7065], ["Pt", "4e", 0.25, 0.1358, 0.9526], ["Pt", "4e", 0.25, 0.5916, 0.6354], ["In", "2b", 0.25, 0.75, 0.0935], ["In", "2b", 0.25, 0.75, 0.4641], ["In", "4e", 0.25, 0.0961, 0.5168], ["In", "4e", 0.25, 0.5682, 0.9128]], "relaxed_in": "r²SCAN", "starting_structure": "a calculated one from the Alexandria database"}, "values": {"filled_shells": {"Pt 5d": {"electrons_per_atom": 9.2, "centre_eV": -3.04, "lower_mark_eV": -4.3, "upper_mark_eV": -1.8}, "In 5s": {"electrons_per_atom": 1.3, "centre_eV": -5.78, "lower_mark_eV": -8.2, "upper_mark_eV": -1.4}, "In 5p": {"electrons_per_atom": 2.2, "centre_eV": -3.04, "lower_mark_eV": -6.6, "upper_mark_eV": -0.4}}, "states_at_the_fermi_level_per_eV_per_atom": 0.5, "mean_states_per_eV_per_atom_in_ranges_from_the_fermi_level": {"−1.5 to 0 eV": 0.42, "−0.3 to 0 eV": 0.48, "0 to 0.3 eV": 0.46, "0 to 1.5 eV": 0.36}, "shares_at_the_fermi_level_percent": {"In 5p": 46, "Pt 5d": 20, "Sr 4d": 19, "In 5s": 6, "the rest": 10}, "states_at_the_fermi_level_per_eV_per_atom_of_its_element": {"Sr 4d": 0.43, "Pt 5d": 0.28, "In 5s": 0.072, "In 5p": 0.53}}, "ground_state": {"method": "r²SCAN", "program": "our DFT code", "energy_above_hull_meV_per_atom": 28, "magnetic_order": "none"}, "notes_on_the_results": {"notes": ["Within 1.5 eV of the Fermi level the density of states, per eV and atom and averaged over about 0.1 eV, is highest (0.55) at the lower end of that range. Within 1.5 eV of the Fermi level it is lowest (0.23) at the upper end of that range."]}, "run_times": {"this_property": ["Our DFT code, r²SCAN single point with density of states, 2 runs (28 atoms, 96 k-points, 525-point k-mesh for the density of states): 3.6 to 3.8 min each on 16 vCPUs (Intel Xeon).", "Of these, the runs added for the analysis of the shells (methods run: r²SCAN) used 57 vCPU-minutes.", "Of these, the runs added for the analysis of the Fermi level (methods run: r²SCAN) used 60 vCPU-minutes.", "A calculation may also rest on runs that weren't added for it."]}}